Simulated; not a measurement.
{"material": "amorphous Si₅₄Na₃₀Zr₁₆ oxide", "nominal_atomic_percent": {"Na": 11.76, "O": 60.78, "Si": 21.18, "Zr": 6.27}, "how_its_cells_were_made": "The learned potential PET-MAD-S 1.6 cooled 6 melts of about 101 atoms (starting temperature 3500 to 4200 K) at 76 to 92 K/ps, with its pressure corrected to DFT's, to 45% of their starting temperature, and then to 300 K in a few ps. VASP, in r²SCAN+rVV10 without spin, then relaxed each glass's atoms and volume at 0 K. Springs kept the hot anions from pairing. So fast a quench leaves more disorder than a real glass has, and the composition may really crystallise or unmix.", "cell": "Number 5 of 6. One cell's values scatter about the glass's.", "atoms_in_the_cell": {"Na": 12, "O": 62, "Si": 22, "Zr": 6}, "structure": {"method": "A learned potential's quench, last relaxed in r²SCAN+rVV10 by our DFT code.", "cubic_cell_side_angstrom": 11.149, "positions_angstrom": {"Na": [[2.3, 7.12, 8.77], [9.22, 0.85, 3.67], [4.0, 8.37, 6.59], [6.08, 10.33, 5.94], [6.61, 9.43, 1.37], [5.49, 4.85, 6.0], [4.25, 7.51, 3.34], [5.67, 4.9, 2.46], [10.83, 7.09, 2.59], [0.25, 3.09, 3.94], [7.08, 9.48, 9.13], [1.12, 2.54, 9.9]], "O": [[3.82, 5.55, 9.56], [0.71, 10.93, 2.74], [8.58, 1.15, 1.44], [3.15, 1.21, 1.51], [9.77, 1.64, 7.17], [1.52, 6.57, 11.04], [6.03, 8.19, 7.26], [5.2, 10.17, 10.69], [4.38, 9.47, 4.39], [5.77, 4.97, 0.06], [5.63, 1.68, 5.75], [6.78, 6.74, 5.05], [3.57, 10.72, 6.47], [6.95, 3.19, 1.36], [3.08, 0.74, 4.1], [11.11, 9.94, 10.97], [5.89, 0.84, 1.07], [0.43, 1.27, 0.48], [3.77, 6.29, 1.02], [2.68, 0.13, 10.29], [8.14, 8.74, 5.93], [4.15, 5.32, 4.06], [3.66, 8.96, 8.87], [2.42, 3.24, 3.24], [9.9, 2.49, 10.08], [8.1, 4.41, 10.39], [9.63, 4.5, 8.26], [8.87, 0.2, 9.36], [1.32, 9.29, 7.93], [9.32, 8.65, 9.34], [0.11, 6.89, 8.93], [3.37, 2.94, 10.09], [7.38, 0.49, 7.37], [4.81, 2.53, 3.28], [6.2, 2.52, 10.03], [10.68, 4.91, 10.62], [10.16, 9.87, 4.36], [0.23, 0.84, 5.16], [8.91, 7.75, 3.7], [3.23, 3.34, 5.73], [6.81, 3.66, 4.48], [2.19, 4.33, 8.02], [1.83, 7.58, 2.41], [5.24, 7.56, 10.47], [1.19, 0.99, 7.78], [10.54, 7.76, 5.91], [0.56, 3.06, 6.34], [6.46, 7.4, 2.49], [4.74, 3.7, 7.9], [3.04, 8.72, 0.32], [4.64, 0.84, 8.65], [10.25, 7.43, 0.28], [7.95, 6.33, 7.34], [1.73, 9.79, 4.88], [9.31, 3.03, 3.6], [1.69, 5.05, 5.22], [8.11, 5.4, 3.2], [7.3, 3.66, 7.38], [8.71, 9.77, 0.52], [6.99, 1.27, 3.41], [8.98, 4.69, 5.63], [9.83, 10.28, 7.17]], "Si": [[3.26, 10.46, 4.89], [7.18, 7.49, 6.47], [6.78, 3.71, 10.96], [9.78, 8.91, 10.87], [0.15, 1.51, 6.67], [7.5, 6.88, 3.55], [1.89, 3.95, 6.46], [0.01, 6.45, 10.46], [3.34, 1.86, 2.98], [4.69, 6.08, 10.84], [2.98, 4.34, 4.39], [8.39, 4.13, 4.21], [8.94, 0.35, 7.75], [6.03, 2.24, 4.32], [8.46, 4.76, 7.16], [9.48, 8.54, 5.02], [2.46, 7.3, 1.01], [0.48, 10.6, 4.29], [3.58, 4.03, 8.94], [9.57, 4.02, 9.81], [4.28, 8.92, 10.34], [7.08, 1.6, 1.78]], "Zr": [[1.54, 10.95, 0.86], [9.72, 0.64, 11.07], [2.67, 10.77, 8.25], [10.68, 8.54, 7.79], [6.03, 2.08, 7.75], [4.52, 1.11, 10.68]]}}, "density": {"method": "The volume that VASP's r²SCAN+rVV10 gave after the learned potential's quench.", "known_error": "It was 4% from the measured density (root mean square) in 45 oxide glasses and dense films.", "g_per_cm3": 2.92}, "thermal_conductivity": {"method": "Calculated by the harmonic theory of Allen and Feldman, in r²SCAN+rVV10 without spin, by our plane-wave PAW DFT code. That relaxed the cell's atoms again at its volume, to 0.003 eV/Å, and found its force constants by perturbation theory, at 500 eV and Γ. They were interpolated to 4×4×4 wavevectors, with the long-ranged forces of the Born charges. A mode's diffusivity sums its couplings to the others by the heat flux, and we gave that sum's delta function a Gaussian's standard deviation of 1.2 meV, which is four spacings of the lower half of the modes. The modes have Bose–Einstein statistics, and the structure is frozen at every temperature. Anharmonicity, the long free paths of sound waves, any electrons' heat and a film's interfaces are left out.", "known_error": "It usually reads low, and it failed its check on films. For about 55 bulk oxide glasses at room temperature, it gave a median 0.8 of the measured value, and 0.65 to 1.1 for eight in ten. About a quarter of those were measured as diffusivities, which we multiplied by our own heat capacities. For 19 oxide and nitride films the median was 0.8 too, but that range was 0.5 to 1.6, and it predicted the changes between one laboratory's films no better than assuming none. In–Zn and In–Ga–Zn oxides read 0.45 to 0.75, and no oxide of Hf or Zr could be checked. Other temperatures are nearly unchecked, and the cold values can be much lower still, as Si₃N₄'s was at 100 K.", "at_300_k_w_per_m_k": 0.717, "along_x_y_and_z_at_300_k_w_per_m_k": [0.716, 0.778, 0.656], "by_temperature_w_per_m_k": {"100 K": 0.391, "150 K": 0.523, "200 K": 0.61, "250 K": 0.671, "300 K": 0.717, "400 K": 0.779, "500 K": 0.819, "600 K": 0.844}}, "dielectric_response": {"method": "Perturbation theory in r²SCAN+rVV10 by our DFT code, on a shifted 2×2×2 mesh, with the ions' part from the harmonic modes at Γ. One soft mode can dominate that part in a cell.", "known_error": "These weren't themselves checked against measurements. In 356 oxide cells both constants were a median 2% above those of a method in VASP, whose static constant erred by about 25% against measured oxides. That one was 1.6 to 1.8 times too high for five of nine films with much La or Zr, and only 0.4 to 0.6 of the four highest measured constants, those of Nb₂O₅, SrTa₂O₆, LaLuO₃ and a bismuth borate.", "electronic_dielectric_constant": 2.59, "static_dielectric_constant": 7.55, "mean_born_charges_e": {"Na": 1.1, "O": -1.77, "Si": 3.16, "Zr": 4.54}}, "run_times": ["r²SCAN+rVV10 relaxation, perturbation theory with a field and Allen–Feldman sums in our DFT code (102 atoms): 460 s on 16 vCPUs (AMD EPYC)."]}